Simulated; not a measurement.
{"formula": "Li3Nb4O12", "space_group": "P1", "property": "electronic permittivity and Born charges", "method": {"name": "HSE06 perturbation theory, with the ions held, on the structure from r²SCAN, in its magnetic order", "program": "dft", "known_error": "In our tests of HSE06 on 15 magnetic insulators, beside four in which it gave no value or didn't finish, the electronic permittivity was typically 6% from the measured one, and no crystal's mean error was much over 10%, except in two compounds of Eu, whose values were 20 and 51% too high."}, "notes": ["The indices and the reflectance, at normal incidence, hold well below the gap and above the vibrations, and the polarisability is by Clausius and Mossotti's relation. A single permittivity is a mean over directions, and the single index and the reflectance follow from the mean electronic permittivity. The principal indices are listed lowest first, and the birefringence is their spread.", "Tensors have x along a and y in the plane of a and b, and a Born tensor is that of the atom at its site's listed position, with a row for each direction of the field. An element's sites are numbered in the structure's order.", "The structure's stability wasn't tested in HSE06.", "The remaining notes are on the crystal's structure and ground state.", "Where the moments lie on non-metals, the gap in r²SCAN can be far narrower than a hybrid functional's.", "r²SCAN can choose the wrong magnetic order, or give one to a crystal that really has none."], "caution": "Some of these results are doubtful; see the notes after them.", "structure": {"cell": {"a": 5.144, "b": 5.172, "c": 9.713, "alpha": 75.17, "beta": 75.68, "gamma": 60.6}, "sites": [["Li", "1a", 0, 0, 0], ["Li", "1a", 0.2586, 0.2603, 0.241], ["Li", "1a", 0.7342, 0.7717, 0.7417], ["Nb", "1a", 0.0666, 0.1506, 0.6737], ["Nb", "1a", 0.3401, 0.3747, 0.9182], ["Nb", "1a", 0.6148, 0.6181, 0.1674], ["Nb", "1a", 0.8782, 0.8715, 0.404], ["O", "1a", 0.0699, 0.4905, 0.5646], ["O", "1a", 0.0906, 0.7401, 0.82], ["O", "1a", 0.2409, 0.8649, 0.3079], ["O", "1a", 0.3356, 0.106, 0.8185], ["O", "1a", 0.3516, 0.5954, 0.0679], ["O", "1a", 0.4881, 0.89, 0.5723], ["O", "1a", 0.6012, 0.9837, 0.0635], ["O", "1a", 0.6086, 0.2311, 0.3081], ["O", "1a", 0.7254, 0.3588, 0.8178], ["O", "1a", 0.8619, 0.6031, 0.3103], ["O", "1a", 0.8645, 0.0648, 0.5705], ["O", "1a", 0.988, 0.3523, 0.066]], "relaxed_in": "r²SCAN", "starting_structure": "a calculated one from the Materials Project"}, "values": {"electronic_permittivity": 4.75, "refractive_index": 2.18, "principal_refractive_indices": [2.138, 2.149, 2.247], "birefringence": 0.109, "reflectance_below_the_gap": 0.138, "electronic_polarisability_Å3_per_formula_unit": 28.6, "electronic_permittivity_tensor": [[4.91, 0.16, 0.13], [0.16, 4.67, 0.09], [0.13, 0.09, 4.66]], "born_charges_e": [{"site": "Li1", "mean": 1.14, "tensor": [[1.18, -0.16, 0.01], [0.24, 1.2, 0], [-0.03, -0.05, 1.04]]}, {"site": "Li2", "mean": 1.14, "tensor": [[1.2, 0.21, -0.02], [-0.24, 1.22, 0], [0.03, -0.01, 1.01]]}, {"site": "Li3", "mean": 1.12, "tensor": [[1.11, 0.14, 0], [-0.23, 1.26, -0.03], [0.05, -0.02, 0.98]]}, {"site": "Nb1", "mean": 6.73, "tensor": [[7.18, -0.25, 0.06], [2.15, 6.25, 0.14], [0.29, 0.1, 6.77]]}, {"site": "Nb2", "mean": 7.26, "tensor": [[7.37, 1.6, 0.11], [-1.42, 7.38, 0.26], [-0.3, 0.36, 7.03]]}, {"site": "Nb3", "mean": 7.4, "tensor": [[7.72, -1.66, 0.24], [1.63, 7.51, 0.15], [0.15, 0.2, 6.98]]}, {"site": "Nb4", "mean": 6.74, "tensor": [[6.08, 1.46, 0.36], [-1.04, 7.16, 0.02], [0.55, 0.05, 6.99]]}, {"site": "O1", "mean": -2.58, "tensor": [[-1.34, -0.64, 0.57], [-0.42, -3.55, 1.87], [0.25, 1.95, -2.84]]}, {"site": "O2", "mean": -2.63, "tensor": [[-1.57, 0.29, -0.27], [0.36, -3.96, 1.77], [-0.21, 1.6, -2.34]]}, {"site": "O3", "mean": -2.67, "tensor": [[-3.61, 0.89, 1.79], [0.98, -1.9, -0.91], [1.65, -0.83, -2.49]]}, {"site": "O4", "mean": -2.8, "tensor": [[-3.21, -1.09, -1.5], [-1.09, -2.5, -1.08], [-1.44, -1.16, -2.69]]}, {"site": "O5", "mean": -2.87, "tensor": [[-3.86, -0.97, -1.83], [-1.03, -2.04, -0.89], [-1.63, -0.83, -2.71]]}, {"site": "O6", "mean": -1.23, "tensor": [[-1.27, 0.64, 0.86], [0.68, -1.1, -0.43], [0.81, -0.46, -1.31]]}, {"site": "O7", "mean": -2.73, "tensor": [[-1.67, -0.14, 0.11], [-0.28, -3.98, 1.78], [0.17, 1.65, -2.52]]}, {"site": "O8", "mean": -2.68, "tensor": [[-1.58, 0.33, -0.27], [0.42, -3.99, 1.86], [-0.2, 1.79, -2.47]]}, {"site": "O9", "mean": -2.8, "tensor": [[-3.56, 0.89, 1.76], [0.98, -1.95, -0.93], [1.79, -1.01, -2.89]]}, {"site": "O10", "mean": -2.77, "tensor": [[-3.24, -1.33, -1.8], [-1.2, -2.47, -1.1], [-1.68, -1.03, -2.61]]}, {"site": "O11", "mean": -2.93, "tensor": [[-3.67, -1.33, -1.75], [-1.57, -2.08, -1.39], [-1.85, -1.2, -3.05]]}, {"site": "O12", "mean": -2.86, "tensor": [[-3.24, 1.13, 1.57], [1.1, -2.45, -1.11], [1.6, -1.08, -2.88]]}]}, "ground_state": {"method": "r²SCAN", "program": "dft", "energy_above_hull_meV_per_atom": 87, "magnetic_order": "antiferromagnetic", "kind_of_order_is_decided_in_this_method": false}, "notes_on_the_results": {"notes": ["Where the gap without exact exchange is narrow or closed, as it is here, HSE06's electronic permittivity can be far off.", "The remaining notes are on the crystal's structure and ground state.", "The crystal's relaxation began in space group R3 with 19 atoms in the primitive cell, and didn't keep that symmetry.", "Against the structure on which the magnetic orders were first compared, the lowest one's relaxation strains the crystal by up to 1.3% and shifts atoms by up to 0.19 Å."]}, "run_times": {"this_property": ["HSE06 single point (38 atoms, 24 k-points, spin-polarised): 3.6 min on 16 vCPUs (AMD EPYC).", "HSE06 DFPT permittivity and Born charges with their ground state (38 atoms, 24 k-points, spin-polarised): 1.7 h on 32 vCPUs (AMD EPYC).", "Together these used 56 vCPU-hours."]}}